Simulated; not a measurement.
{"formula": "TmOs2", "space_group": "P6_3/mmc", "property": "Bader charges", "method": {"name": "r²SCAN, with Bader's analysis of the density", "program": "our DFT code", "known_error": "In our tests on ten compounds of lanthanides with 4f in the core, our DFT code's charge on the lanthanide was 0.03 to 0.08 e higher than VASP's, and no other element's differed by more."}, "notes": ["A Bader charge is not an oxidation state: in a salt it's usually smaller, and in an alloy it also counts how the atoms share the space.", "Our own script averages the atoms' charges, and gives any maximum of the density on a bond between two like atoms of a non-metal or metalloid to those atoms.", "Electrons between the atoms, as in an electride, count as an atom's unless the density has a maximum there.", "The values leave out spin–orbit coupling.", "The remaining notes are on the crystal's structure and ground state.", "Tm is calculated as trivalent, with its 4f electrons held in the core, so their moment and levels are left out. Its PAW file is pslibrary's, regenerated with an added f projector that was set by agreement with VASP.", "The ground state's values with spin–orbit coupling are our DFT code's without it, plus the changes that VASP finds in r²SCAN, since our DFT code can't add it with our PAW files that hold 4f electrons in the core."], "values": {"mean_charges_e": {"Tm": 1.61, "Os": -0.81}, "mean_basin_volumes_Å3": {"Tm": 13.7, "Os": 19.3}}, "structure": {"cell": {"a": 5.255, "c": 8.746}, "sites": [["Tm", "4f", "1/3", "2/3", 0.0659], ["Os", "2a", 0, 0, 0], ["Os", "6h", 0.8276, 0.6552, 0.25]], "relaxed_in": "r²SCAN", "starting_structure": "a calculated one from the Materials Project"}, "ground_state": {"method": "r²SCAN", "program": "our DFT code", "energy_above_hull_meV_per_atom": 0, "magnetic_order_without_4f_moments": "none"}, "run_times": {"this_property": ["Our DFT code, r²SCAN single point with Bader charges (12 atoms, 600 k-points): 34 s on 4 vCPUs (AMD EPYC)."]}}